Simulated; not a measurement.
{"formula": "Sc5Pd3", "space_group": "P6_3/mcm", "property": "electric field gradients and quadrupole couplings", "method": {"name": "r²SCAN", "program": "our DFT code", "known_error": "In our tests on 74 crystals, 83 quadrupole couplings of various elements lay typically 10% from the measured ones, and within 25% four times in five, though small ones can be far off."}, "notes": ["The gradients are for atoms at rest. Vzz is the tensor's principal value of largest size. A coupling is the size of eQVzz/h, for the isotope's tabulated quadrupole moment Q (Stone, IAEA, INDC(NDS)-0833, 2021). A site's number counts its element's sites in the structure's order.", "The gradient at Pd is what is left of large parts that cancel. In our repeats of gradients over 0.3 × 10²¹ V/m² that passed our other checks, our DFT code's and VASP's sizes differed by over a quarter at 3 of 36 sites of Pd and 12 of 55 of Pt."], "caution": "Some of these results are doubtful; see the notes after them.", "values": {"sites": {"Sc1": {"Vzz_1e21_V_per_m2": 3.38, "asymmetry": 0.0, "Vzz_axis": "along c (towards a neighbouring Sc)", "isotope": "45Sc", "quadrupole_coupling_size_MHz": 18.0, "highest_NQR_line_MHz": 3.85}, "Sc2": {"Vzz_1e21_V_per_m2": -1.53, "asymmetry": 0.21, "Vzz_axis": "at right angles to c (towards a neighbouring Pd)", "isotope": "45Sc", "quadrupole_coupling_size_MHz": 8.15, "highest_NQR_line_MHz": 1.74}, "Pd": {"Vzz_1e21_V_per_m2": -2.35, "asymmetry": 0.16, "isotope": "105Pd", "quadrupole_coupling_size_MHz": 37.5, "highest_NQR_line_MHz": 11.2}}}, "structure": {"cell": {"a": 8.03, "c": 5.63}, "sites": [["Sc", "4d", "1/3", "2/3", 0], ["Sc", "6g", 0.2387, 0, 0.25], ["Pd", "6g", 0.5986, 0, 0.25]], "relaxed_in": "r²SCAN", "starting_structure": "a calculated one, made by putting other elements into a structure from the Materials Project or the Crystallography Open Database and relaxing it with the learned potential PET-OMat"}, "ground_state": {"method": "r²SCAN", "program": "our DFT code", "energy_above_hull_meV_per_atom": 35, "magnetic_order": "none"}, "notes_on_the_results": {"notes": ["At Pd, a coarser mesh of k-points may change the gradient by up to a quarter, or by 0.04 × 10²¹ V/m² where it is small."]}, "run_times": {"this_property": ["Our DFT code, r²SCAN single point with electric field gradients (16 atoms, 768 k-points): 12 s on 16 vCPUs (AMD EPYC).", "Our DFT code, r²SCAN single point with electric field gradients (16 atoms, 324 k-points): 44 s on 4 vCPUs (Intel Xeon).", "Together these used 6.1 vCPU-minutes."]}}